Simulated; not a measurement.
{"formula": "Nb6FeAl2", "space_group": "P-62m", "property": "plasma frequency and Fermi velocity", "method": {"name": "r²SCAN", "program": "The DFT code and BoltzTraP2 26.3.1", "known_error": "In our tests on 28 metals, its plasma frequencies missed the measured ones by 13% in the median and were mostly too high, most of all in the magnets Fe and FeSn, at 1.7 and 2.6 times the measured."}, "notes": ["BoltzTraP2 interpolated the bands from 315 irreducible k-points. The sums over the Fermi surface are at 300 K, without spin–orbit coupling. The plasma frequency is Drude's, unscreened. All electrons are taken to have one mean free path λ, which isn't calculated. Correlations that make electrons heavier are left out.", "These are the figures of the magnetic order that is given, and can change much with that order.", "The remaining notes are on the crystal's structure and ground state.", "r²SCAN puts the magnetic metals Cr, Fe and Co too low in energy beside many of their compounds, so one that has been made can seem unstable, most of all where that element is among its competing phases.", "r²SCAN can give a metal moments that are too large, or that the real one lacks, and can choose the wrong order."], "structure": {"cell": {"a": 7.291, "c": 3.304}, "sites": [["Nb", "3f", 0.41, 0, 0], ["Nb", "3g", 0.7471, 0, 0.5], ["Fe", "1a", 0, 0, 0], ["Al", "2d", "1/3", "2/3", 0.5]], "relaxed_in": "r²SCAN", "starting_structure": "a calculated one from the Alexandria database"}, "values": {"plasma_frequency_eV": 3.64, "rms_fermi_velocity_1e5_m_per_s": 3.81, "resistivity_times_mean_free_path_1e-16_ohm_m2": 14.8, "lowest_plasma_frequency_eV": 2.26, "highest_plasma_frequency_eV": 5.44, "resistivity_times_mean_free_path_along_best_axis_1e-16_ohm_m2": 6.86, "resistivity_times_mean_free_path_along_worst_axis_1e-16_ohm_m2": 35.5, "spin_polarisation_of_current_percent": 9}, "ground_state": {"method": "r²SCAN", "program": "dft", "energy_above_hull_meV_per_atom": 104, "magnetic_order": "ferromagnetic"}, "notes_on_the_results": {"notes": ["The plasma frequency is 2.26 eV in the ab plane and 5.44 along c, with a root mean square of 3.64.", "The resistivity times λ is 35.5 × 10⁻¹⁶ Ω m² in the ab plane and 6.86 along c, with a harmonic mean of 14.8.", "The mean plasma frequency is 2.69 eV for the majority spin and 2.45 eV for the minority spin, which add in squares. In these sums the two spins have 0.31 and 0.28 states per eV and atom, with root-mean-square velocities of 3.91 and 3.71 × 10⁵ m/s. With one relaxation time, the current's spin polarisation is 9%, in favour of the majority spin."]}, "run_times": {"this_property": ["r²SCAN single point with band energies, 5 runs (9 atoms, 720 k-points, spin-polarised): from 21 s (bands at 64 k-points) to 39 s (bands at 320 k-points) on 16 vCPUs (AMD EPYC), summing to 2.5 min.", "BoltzTraP2, band interpolation and Boltzmann transport, 3 runs (9 atoms, 21 bands): from 6 s (64 irreducible k-points) to 8 s (315 irreducible k-points) on 4 vCPUs (AMD EPYC), summing to 21 s.", "Together these used 41 vCPU-minutes."]}}